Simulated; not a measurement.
{"defect": "P in place of Si", "passivant": "H", "place": "1.0 Å into the Si from interface 1, Si(001) under Si₄O₅N₂", "stack": "Si₄O₅N₂ on Si(001)", "series": ["H beside P on the Si site of Si in a stack of Si₄O₅N₂ on Si(001), by its depth at interface 1, Si(001) under Si₄O₅N₂"], "model": "The clean cell has 236 atoms and is 11.5 × 11.5 Å in the plane. It repeats 18 Å of Si and 11 Å of amorphous Si₄O₅N₂, with no vacuum. In the plane the Si has r²SCAN's lattice constant (a = 5.444 Å). The film is one small, fully bonded network of about 2.4 g/cm³, which stands in for the glass. The channel's atoms with one, two and three bonds to O or N number 4, 4 and 1 at interface 1, and 4, 5 and 3 at interface 2. The cell is one of 48 networks that were annealed by switching bonds under a model of springs, with six H atoms on chosen sorts of site. The learned potential PET-MAD relaxed the lowest, and r²SCAN chose among eight for a low energy, a clean gap, a small field in the channel and a usual density. The cell was aged until 47 anneals and pushes with PET-MAD proposed nothing that r²SCAN put 0.01 eV lower. r²SCAN then relaxed its atoms and its period. A real interface has many local structures, and this is only one.", "method": "Plane-wave PAW DFT in our DFT code, with waves that fade out about a cutoff of 510 eV and end at 561, the one k-point (¼, ¼, ¼) and 0.01 eV of Gaussian smearing. The meta-GGA r²SCAN and the screened hybrid HSE06 each relaxed all the atoms, at a fixed lattice. The learned potential PET-MAD, which knows no charge, relaxed 52 starts of the bare defect and 88 with the passivant, and proposed their forms. Rough neutral single points, and then the relaxed states' orbitals, suggested which charges could be stable with the Fermi level between about -1.6 and 2.7 eV on HSE06's scale below. No charge past ±4 was tried, nor past ±2 in a cell that differs from the clean one only by an O atom or an added H. r²SCAN relaxed the likeliest forms, and any that were built by rule, with the charge +1, 0 or −1 when bare and +2, +1 or 0 with the passivant. In each charge that the bare defect or the passivated one held, it also relaxed any new form among the lowest two that another learned potential found from those forms and 32 or more distortions. For the bare and the passivated defect that search had two rounds, whose starts and forms are counted together, repeats included. The second had more and other distortions, and handed up to twice as many forms to r²SCAN. Since the first binding energies suggested that the two cells had settled differently, each was then also started from the other's stable states, with the passivant taken out or put in as ions. HSE06 relaxed the lowest of them, and further starts. Each charge's lowest state was then solved again with a free spin and a search for lower electronic states. A charge counts only if it stays at the defect, and its periodic images are removed by this study's own solution of Komsa and Pasquarello's model for layered dielectrics. The single points are only of the charges that HSE06 holds. So small a cell can't show a shallow level. A layer's band edges are calculated apart, in the same functional on a k-mesh, and lined up by the potential at its inner atoms. They are the bulk material's, and lack a thin layer's confinement, though a monolayer's are those of the lone sheet. A crystal's have r²SCAN's shift from spin–orbit coupling, which nothing else has, and a glass's lie in the tails of its bands. No energy has vibrations or temperature.", "known_errors": "Against 10 measured activation energies of H₂'s reaction with dangling bonds and of the H's loss, with zero-point terms, HSE06 was 0.35 eV off on average (16% of their size). That missed our marks, but beat predicting no change between like cases. The others' mean misses were: HISS 0.36 eV (17%), r²SCAN 0.39 eV (18%). At the Si and Ge of a channel, its barriers counted from H₂ in the gas were on average 0.33 eV too low (21%), and its energies to free an H atom 0.48 eV too high (18%). Some of the measured barriers count from H₂ dissolved in the oxide, which could move that first error by 0.1 eV (6%) either way. Those are all in Si, SiGe, SiC or SiO₂, and no other material's, passivant's or step's energy was checked. r²SCAN's anharmonic X–H stretches were on average 2.6% from 12 measured ones, some of them on free surfaces. That failed our check, as it did no better between like cases than predicting no change. Against 10 measured levels of dangling bonds at Si and SiC under SiO₂, HSE06 was 0.58 eV off on average (28% of the gap). That failed our check, as it did no better between like cases than predicting no change. On Si its +1/0 levels were on average 0.31 eV too low (28%), and its 0/−1 levels 0.13 eV too high (12%). On SiC those of a C adatom over a second-layer C, which may not be the measured centre, were 2.01 eV too high (62%). Against 46 measured levels of main-group defects in bulk crystals, placed in the middle of such stacks' channels, HSE06 gave a value for 43, and was 0.13 eV off on average (7% of the gap). That missed our marks, but beat predicting no change between like cases. Against 24 measured levels of transition metals placed likewise, HSE06 was 0.18 eV off on average (13% of the gap). That passed our check. Against 9 measured levels in insulators, which are less surely assigned, HSE06 gave a value for 7, and was 0.54 eV off on average (8% of the insulator's calculated gap), mostly too low. That missed our marks, but beat predicting no change between like cases. Against 36 measured valence offsets at insulators, HSE06 was 0.73 eV off on average (36% of their size), mostly too low. That missed our marks, but beat predicting no change between like cases. HSE06's isotropic hyperfine couplings were a median of 22% from 9 measured ones. That missed our marks, but beat predicting no change between like cases. A 4×4 k-mesh moved r²SCAN's formation energies of seven defects by up to 0.03 eV (about 1%) in a stack on Si that is 12 Å wide, and a Si vacancy's by 0.18 eV (about 5%) in one of 11 Å. The search for forms had one round unless the method says two, and it can miss a lower one, above all in a glass. After one round, a harder search put some charge over 0.1 eV lower in r²SCAN in 18 of 70 random defects, by 0.55 eV on average (19% of those formation energies) and up to 1.3. After two, a third round did so in 8 of 50 others, by 0.47 eV on average (23% of those formation energies) and up to 1.0. A state with fewer than two unpaired electrons had our DFT code's light search for lower electronic states, and its standard one lowered none of 180 such states. In 139 defects, VASP's r²SCAN levels on the same structures differed by 0.02 eV on average (0.8% of the first layer's HSE06 gap). In 73 cases drawn at random, a wider search from another seed found a passivated form over 0.1 eV lower in r²SCAN for 21, by up to 3.44 eV (74% of its binding energy). In 69 cases, VASP's r²SCAN binding energy on the same structures differed by 0.03 eV on average (0.5%).", "notes": ["The lone interstitial: In HSE06's charge +1 it brings the new bonds Si75–H237 and Si84–H237. In HSE06's charge −1 it brings the new bond Si75–H237.", "At a level outside the gap of Si, one of the two charges would in time give its carrier to those bands. It stays at the defect here, since this thin cell's gap is wider or its own atoms hold it.", "With the passivant: In charge +2 the atoms ended in different forms in HSE06 and r²SCAN, so part of their difference is one of structure.", "The interstitial H that some binding energies count from isn't at the named place in every charge. In HSE06 its charge −1 lies 7.4 Å into the Si."], "conventions": "Edges, levels and orbitals count from each functional's own valence edge of Si, where that layer comes nearest to the bare defect, though a lone interstitial inside that layer counts from the edge at its own place. A built-in field makes that edge vary with depth, which moves any energy that changes the charge. A binding energy is what it takes to remove the passivant, and a reaction energy is negative where passivation gives energy off. An energy at an edge or at mid-gap has the Fermi level there in Si, and each defect in its lowest held charge. Atoms keep their numbers in the clean stack, added ones follow those, and z runs across the layers. Each near atom is at its periodic image nearest the defect, so a bond may cross the cell's edge. An IAO charge is an atom's charge in our DFT code's intrinsic atomic orbitals.", "band_edges_eV": {"HSE06": {"Si": {"valence": 0.0, "conduction": 1.13}, "amorphous Si₄O₅N₂": {"valence": -2.5, "conduction": 3.51}}, "HISS": {"Si": {"valence": 0.0, "conduction": 1.41}, "amorphous Si₄O₅N₂": {"valence": -2.82, "conduction": 4.04}}, "TASK": {"Si": {"valence": 0.0, "conduction": 1.0}, "amorphous Si₄O₅N₂": {"valence": -2.38, "conduction": 4.25}}, "r²SCAN": {"Si": {"valence": 0.0, "conduction": 0.76}, "amorphous Si₄O₅N₂": {"valence": -2.1, "conduction": 2.94}}, "G₀W₀ from HSE06, in the bulk crystal, on HSE06's scale, with no like correction to the defect's levels": {"known_error": "G₀W₀'s edges aren't shown to be better than the hybrids'. It has no vertex terms or vibrations, its gap of Si is 1.41 eV, or 26% over the 1.12 measured at room temperature, and a start from r²SCAN made seven crystals' gaps 6 to 15% narrower.", "Si": {"valence": -0.55, "conduction": 0.86}}}, "binding_energy_eV": {"against a free H atom": {"with both in charge +1": {"HSE06": 1.7, "HISS": 1.66, "r²SCAN": 1.83}, "with both in charge 0": {"HSE06": 3.03, "HISS": 3.11, "r²SCAN": 3.01}, "at the valence edge": {"HSE06": 2.05, "HISS": 2.17, "r²SCAN": 2.17}, "at mid-gap": {"HSE06": 2.41, "HISS": 2.34, "r²SCAN": 2.55}, "at the conduction edge": {"HSE06": 2.97, "HISS": 3.05, "r²SCAN": 2.92}}, "against interstitial H, as found at one place 5.5 Å into the Si": {"at the valence edge, where HSE06 gives that the charge +1": {"r²SCAN": 0.74}, "at mid-gap, where HSE06 gives that the charge +1": {"HSE06": 1.41, "r²SCAN": 1.5}, "at the conduction edge, where HSE06 gives that the charge −1": {"HSE06": 1.95, "r²SCAN": 1.95}}}, "reaction_energy_at_mid-gap_eV": {"exchanging atoms with H₂ molecules": {"HSE06": -0.14, "HISS": -0.08, "r²SCAN": -0.21}}, "effect on the gap of Si": {"bare, it has the charge +1 across the gap, as a fixed charge or an ionised donor; with the passivant, it has a deep level in the gap": ["HSE06", "HISS"], "bare, it has a deep level in the gap; with the passivant, it is neutral across the gap": ["TASK"], "bare, it has the charge +1 across the gap, as a fixed charge or an ionised donor; with the passivant, it is neutral across the gap": ["r²SCAN"]}, "lowest_held_charges_as_the_Fermi_level_rises_through_that_gap": {"bare": {"HSE06": ["+1"], "HISS": ["+1"], "TASK": ["+1", "−1"], "r²SCAN": ["+1"]}, "passivated": {"HSE06": ["+2", "0"], "HISS": ["+2", "0"], "TASK": ["0"], "r²SCAN": ["0"]}}, "charge_transition_levels_eV": {"bare": {"+1/0, which are never the lowest together in HSE06": {"HSE06": 1.18, "HISS": 1.48, "TASK": 0.99, "r²SCAN": 0.84}, "+1/−1": {"HSE06": 1.14, "HISS": 1.44, "TASK": 0.93, "r²SCAN": 0.84}, "0/−1, which are never the lowest together in HSE06": {"HSE06": 1.1, "HISS": 1.4, "TASK": 0.87, "r²SCAN": 0.83}}, "passivated": {"+2/+1, which are never the lowest together in HSE06": {"HSE06": 0.35, "HISS": 0.52, "TASK": -0.11, "r²SCAN": 0.07}, "+2/0": {"HSE06": 0.1, "HISS": 0.27, "TASK": -0.3, "r²SCAN": -0.13}, "+1/0, which are never the lowest together in HSE06": {"HSE06": -0.15, "HISS": 0.02, "TASK": -0.5, "r²SCAN": -0.34}}}, "agreement_of_the_functionals": {"spread_of_the_binding_energy_at_mid-gap": "0.21 eV, or 9% of HSE06's binding energy", "all_give_the_reaction_with_the_elements_one_sign": true}, "bare_at_mid-gap_in_HSE06": [{"charge": "+1", "net_spin_moment_mu_B": 0, "atoms": [{"atom": "P237", "bonds_angstrom": {"O224": 1.606, "Si101": 2.31, "Si102": 2.352, "Si109": 2.588}, "bond_angles_degrees": [100.8, 104.3, 106.1, 110.8, 111.8, 122.7], "iao_charge": 0.56}], "new_bonds_angstrom": {"Si101–P237": 2.31, "Si102–P237": 2.35, "Si109–P237": 2.59, "O224–P237": 1.61}, "largest_move_of_a_host_atom_angstrom": {"within 5 Å": 0.09, "beyond": 0.08}, "included_correction_for_periodic_images_eV": 0.07}], "passivated_in_HSE06": [{"charge": "+2", "net_spin_moment_mu_B": 0, "atoms": [{"atom": "P237", "bonds_angstrom": {"O224": 1.639, "Si101": 2.316, "Si102": 2.354}, "bond_angles_degrees": [99.2, 110.4, 112.7], "iao_charge": 0.51}, {"atom": "H238", "bonds_angstrom": {"N131": 1.028}, "iao_charge": 0.33}], "new_bonds_angstrom": {"Si101–P237": 2.32, "Si102–P237": 2.35, "N131–H238": 1.03, "O224–P237": 1.64}, "largest_move_of_a_host_atom_angstrom": {"within 5 Å": 0.18, "beyond": 0.18}, "included_correction_for_periodic_images_eV": 0.33}, {"charge": "+1", "net_spin_moment_mu_B": 1, "atoms": [{"atom": "P237", "bonds_angstrom": {"Si101": 2.291, "Si102": 2.302, "Si109": 2.397}, "bond_angles_degrees": [111.8, 113.4, 115.1], "iao_charge": 0.01}, {"atom": "H238", "bonds_angstrom": {"O224": 0.982}, "iao_charge": 0.37}], "new_bonds_angstrom": {"Si101–P237": 2.29, "Si102–P237": 2.3, "Si109–P237": 2.4, "O224–H238": 0.98}, "largest_move_of_a_host_atom_angstrom": {"within 5 Å": 0.67, "beyond": 0.21}, "hirshfeld_spins": {"P237": 0.51}, "hyperfine_couplings_MHz": [{"atom": "P237", "isotope": "P-31", "isotropic": 387.9, "principal_values": [163.8, 171.1, 828.8]}, {"atom": "O224", "isotope": "O-17", "isotropic": -53.9, "principal_values": [-77.4, -42.2, -42.1]}, {"atom": "Si95", "isotope": "Si-29", "isotropic": -40.6, "principal_values": [-49.9, -36.7, -35.3]}, {"atom": "Si86", "isotope": "Si-29", "isotropic": -21.3, "principal_values": [-33.2, -15.7, -15.1]}], "localised_orbitals": [{"eV": 0.22, "spin": "down", "filling": 0.0, "share_on_the_near_atoms": 0.72, "largest_shares": {"P237": 0.41}}], "included_correction_for_periodic_images_eV": 0.06}, {"charge": "0", "net_spin_moment_mu_B": 0, "atoms": [{"atom": "P237", "bonds_angstrom": {"Si102": 2.306, "Si101": 2.31, "Si109": 2.313}, "bond_angles_degrees": [105.8, 106.3, 109.2], "iao_charge": -0.26}, {"atom": "H238", "bonds_angstrom": {"O224": 0.976}, "iao_charge": 0.37}], "new_bonds_angstrom": {"Si101–P237": 2.31, "Si102–P237": 2.31, "Si109–P237": 2.31, "O224–H238": 0.98}, "largest_move_of_a_host_atom_angstrom": {"within 5 Å": 1.09, "beyond": 0.31}, "included_correction_for_periodic_images_eV": 0.0, "near_atoms_angstrom": {"H238": [-0.93, 0.82, 0.68], "P237": [0.93, -0.82, -0.68], "O224": [-0.1, 1.34, 0.7], "Si101": [-0.86, -0.15, -1.98], "Si169": [0.74, 1.27, 2.08], "N131": [-2.65, 0.27, 0.84], "O206": [0.37, -0.14, 2.92], "O231": [-1.34, -1.93, 1.86], "Si116": [-2.9, -0.31, -0.83], "Si102": [2.81, -0.08, -1.77], "Si109": [0.9, -3.13, -0.69], "Si178": [-2.77, -1.37, 1.36], "Si176": [-0.45, -1.58, 3.16], "O222": [1.13, -3.63, 0.87], "Si165": [-3.09, 1.6, 1.84], "N129": [0.36, 2.85, 2.74], "O203": [-2.07, 1.78, 3.15], "O187": [-3.04, 2.87, 0.86], "Si95": [2.88, -1.82, -3.35]}}], "hydrogen's_vibrations_in_r²SCAN": {"charge": "0", "stretches_with_only_that_bond's_atoms_moving_per_cm": [{"bond": "O224–H238", "length_angstrom": 0.98, "with_H": {"harmonic": 3351, "anharmonic_fundamental": 3026}, "with_D": {"harmonic": 2439, "anharmonic_fundamental": 2269}}], "harmonic_modes_of_its_H_with_all_other_atoms_held_per_cm": [665, 1026, 3254], "their_zero_point_energy_eV": {"H": 0.307, "D": 0.217}}, "higher_forms_with_the_passivant": {"charge +2": {"r²SCAN": [{"eV_higher": 0.07, "net_spin_moment_mu_B": 0, "new_bonds_angstrom": {"Si101–P237": 2.32, "Si102–P237": 2.35, "N131–H238": 1.03, "O224–P237": 1.65}}, {"eV_higher": 0.97, "net_spin_moment_mu_B": 0, "new_bonds_angstrom": {"Si101–P237": 2.31, "Si101–H238": 1.55, "Si102–P237": 2.33, "Si116–H238": 1.62, "O224–P237": 1.61}, "broken_bonds_angstrom": {"Si101–Si116": 3.05}}, {"eV_higher": 1.21, "net_spin_moment_mu_B": 0, "new_bonds_angstrom": {"Si100–H238": 1.7, "Si101–P237": 2.29, "Si102–P237": 2.32, "Si109–H119": 1.68, "Si109–H238": 1.6, "O224–P237": 1.65}, "broken_bonds_angstrom": {"Si100–Si109": 3.06}}, {"eV_higher": 1.31, "net_spin_moment_mu_B": 0, "new_bonds_angstrom": {"Si101–P237": 2.31, "Si102–P237": 2.36, "Si109–P237": 2.53, "O222–H238": 0.98, "O224–P237": 1.6}}, {"eV_higher": 1.39, "net_spin_moment_mu_B": 0, "new_bonds_angstrom": {"Si101–P237": 2.31, "Si102–P237": 2.34, "O223–H238": 0.97, "O224–P237": 1.65}}]}, "charge +1": {"r²SCAN": [{"eV_higher": 0.25, "net_spin_moment_mu_B": 1, "new_bonds_angstrom": {"Si101–P237": 2.27, "Si102–P237": 2.32, "Si109–H238": 1.59, "O224–P237": 1.61}}]}, "charge 0": {"HSE06": [{"eV_higher": 0.07, "net_spin_moment_mu_B": 0, "new_bonds_angstrom": {"Si101–P237": 2.3, "Si102–P237": 2.33, "Si109–H238": 1.48, "O224–P237": 1.63}}], "r²SCAN": [{"eV_higher": 0.05, "net_spin_moment_mu_B": 0, "new_bonds_angstrom": {"Si101–P237": 2.3, "Si102–P237": 2.33, "Si109–H238": 1.48, "O224–P237": 1.64}}, {"eV_higher": 0.22, "net_spin_moment_mu_B": 0, "new_bonds_angstrom": {"Si101–P237": 2.31, "Si102–P237": 2.31, "Si109–P237": 2.31, "O224–H238": 0.96}}, {"eV_higher": 0.48, "net_spin_moment_mu_B": 0, "new_bonds_angstrom": {"Si101–P237": 2.31, "Si102–P237": 2.37, "Si109–H238": 1.5, "O224–P237": 1.68}}, {"eV_higher": 0.65, "net_spin_moment_mu_B": 0, "new_bonds_angstrom": {"Si101–P237": 2.46, "Si102–P237": 2.35, "Si109–P237": 2.48, "O224–P237": 1.71, "P237–H238": 1.45}}, {"eV_higher": 1.02, "net_spin_moment_mu_B": 0, "new_bonds_angstrom": {"Si101–P237": 2.29, "Si102–P237": 2.49, "Si109–P237": 2.48, "O224–P237": 1.75, "P237–H238": 1.42}}, {"eV_higher": 2.2, "net_spin_moment_mu_B": 0, "new_bonds_angstrom": {"Si101–O224": 1.9, "Si101–P237": 2.32, "Si102–P237": 2.3, "Si109–P237": 2.31, "O223–H238": 0.99}}, {"eV_higher": 2.31, "net_spin_moment_mu_B": 0, "new_bonds_angstrom": {"Si101–O224": 1.77, "Si101–P237": 2.3, "Si102–P237": 2.3, "Si109–P237": 2.27, "O222–H238": 0.99}, "broken_bonds_angstrom": {"Si92–Si101": 2.79}}]}}, "run_times": ["r²SCAN relaxation in our DFT code, 33 runs (236 to 237 atoms): 60 to 641 s each on 16 vCPUs (AMD EPYC, AMD EPYC 9755, AMD EPYC 9R45, Intel Xeon, Intel Xeon 6975P-C).", "search of the defect's forms with the learned potential PET-MAD, 6 runs (236 to 237 atoms): 166 to 512 s each on 16 vCPUs (AMD EPYC, Intel Xeon).", "r²SCAN single point with a search for lower states in our DFT code, 4 runs (236 to 237 atoms): 93 to 255 s each on 16 vCPUs (AMD EPYC, Intel Xeon).", "r²SCAN rough single points on the proposed forms in our DFT code, 16 runs (236 to 237 atoms): 59 to 220 s each on 16 vCPUs (AMD EPYC, AMD EPYC 9755, Intel Xeon, Intel Xeon 6975P-C).", "r²SCAN relaxation in our DFT code, 61 runs (236 to 237 atoms): 10 to 28 s each on one H100.", "relaxations with a learned potential, and not DFT, 19 runs (236 to 237 atoms): 4 to 16 s each on one shared H100.", "r²SCAN single point with a search for lower states in our DFT code, 6 runs (236 to 237 atoms): 11 to 16 s each on one H100.", "HSE06 relaxation in our DFT code, 4 runs (236 to 237 atoms): 244 to 1,183 s each on 16 vCPUs (AMD EPYC, Intel Xeon).", "HSE06 single point with a search for lower states in our DFT code (236 atoms): 29 s on one H200.", "HSE06 relaxation in our DFT code, 10 runs (236 to 237 atoms): 13 to 43 s each on one H100.", "HSE06 single point with a search for lower states in our DFT code, 6 runs (236 to 237 atoms): 29 to 35 s each on one H100.", "HISS single point with a search for lower states in our DFT code, 6 runs (236 to 237 atoms): 45 to 70 s each on one H100.", "HISS single point with a search for lower states in our DFT code (236 atoms): 48 s on one H200.", "TASK single point with a search for lower states in our DFT code, 6 runs (236 to 237 atoms): 11 to 16 s each on one H100.", "TASK single point with a search for lower states in our DFT code (236 atoms): 90 s on 16 vCPUs (AMD EPYC).", "r²SCAN displacements of hydrogen in our DFT code (237 atoms): 601 s on 16 vCPUs (AMD EPYC 9755).", "HSE06 single point with a search for lower states in our DFT code, 3 runs (237 atoms): 713 to 1,080 s each on 32 vCPUs (Intel Xeon)."]}